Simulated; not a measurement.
{"formula": "AlAsO4", "space_group": "I-4", "property": "infrared spectrum", "method": {"name": "r²SCAN, from the harmonic vibrations at Γ and the Born charges", "program": "dft", "known_error": "In our tests of r²SCAN on 200 measured infrared and Raman lines of 41 crystals, half of the frequencies were within 1.6% and nine in ten within 7%, soft ones worst, but no intensity was compared with a measurement."}, "notes": ["By symmetry, the optical modes are 3A, seen in Raman spectra alone; and 4B + 4E, seen in both Raman and infrared spectra.", "Only a few kinds of bond are examined in naming a mode's motion, so it may also stretch others.", "The lines are at their harmonic, transverse frequencies. Stability away from Γ wasn't calculated. Intensities are areas, averaged over directions and for a mole of the formula as it's written. A relative one has the largest as 100, and is null where symmetry forbids the line. Brackets give the direction of the field that is absorbed. Only the main shares of the kinetic energy are given.", "The remaining notes are on the crystal's structure and ground state.", "A real form can lie above another if it is made at high pressure or temperature. DFT can also misrank two forms, as r²SCAN puts rutile above anatase, and hcp Co above bcc.", "The gap in r²SCAN is typically 20 to 30% too narrow, by our tests."], "caution": "The crystal's structure or ground state is in some doubt; see the notes after the results.", "structure": {"cell": {"a": 5.088, "c": 7.556}, "sites": [["Al", "2a", 0, 0, 0], ["As", "2c", 0, 0.5, 0.25], ["O", "8g", 0.1268, 0.2587, 0.126]], "relaxed_in": "r²SCAN", "starting_structure": "a calculated one from the Materials Project"}, "values": {"infrared_active_lines": 8, "strongest_line_cm-1": 935, "its_intensity_km_per_mol": 1566, "total_intensity_km_per_mol": 3595, "highest_polar_longitudinal_frequency_cm-1": 1036, "lines": [{"frequency_cm-1": 141, "symmetry": "E (⊥ c)", "relative_intensity": 1, "raman_active": true, "kinetic_energy": "O 97%"}, {"frequency_cm-1": 303, "symmetry": "A", "relative_intensity": null, "raman_active": true, "kinetic_energy": "O 100%"}, {"frequency_cm-1": 337, "symmetry": "B (∥ c)", "relative_intensity": 20, "raman_active": true, "kinetic_energy": "O 76%, As 15%"}, {"frequency_cm-1": 359, "symmetry": "A", "relative_intensity": null, "raman_active": true, "kinetic_energy": "O 100%"}, {"frequency_cm-1": 359, "symmetry": "E (⊥ c)", "relative_intensity": 19, "raman_active": true, "kinetic_energy": "O 47%, Al 27%, As 25%"}, {"frequency_cm-1": 367, "symmetry": "B (∥ c)", "relative_intensity": 0, "raman_active": true, "kinetic_energy": "O 65%, Al 24%"}, {"frequency_cm-1": 585, "symmetry": "B (∥ c)", "relative_intensity": 3, "raman_active": true, "kinetic_energy": "Al 46%, O 35%, As 19%"}, {"frequency_cm-1": 613, "symmetry": "E (⊥ c)", "relative_intensity": 30, "raman_active": true, "kinetic_energy": "Al 48%, O 33%, As 19%"}, {"frequency_cm-1": 919, "symmetry": "B (∥ c)", "relative_intensity": 57, "raman_active": true, "kinetic_energy": "O 85%", "motion": "stretches As–O and Al–O"}, {"frequency_cm-1": 935, "symmetry": "E (⊥ c)", "relative_intensity": 100, "raman_active": true, "kinetic_energy": "O 84%", "motion": "stretches As–O and Al–O"}, {"frequency_cm-1": 980, "symmetry": "A", "relative_intensity": null, "raman_active": true, "kinetic_energy": "O 100%", "motion": "stretches As–O and Al–O"}]}, "ground_state": {"method": "r²SCAN", "program": "dft", "energy_above_hull_meV_per_atom": 13, "magnetic_order": "none"}, "notes_on_the_results": {"notes": ["The Born charges, as means over directions and each element's atoms, are 2.84 for Al, 3.44 for As and −1.57 for O. A line's dipole needn't follow from the mean Born charges, since their principal values run from −2.65 to −0.99 for O.", "The remaining notes are on the crystal's structure and ground state.", "The crystal lies 13 meV per atom above another structure of this formula, a measured one (COD 9008401) in space group P3_221."]}, "run_times": {"this_property": ["r²SCAN DFPT Γ-point phonons, permittivity and Born charges with their ground state (6 atoms, 5×5×5 k-mesh, further k-points of its own for the field's response): 10 s on 16 vCPUs (AMD EPYC)."]}}